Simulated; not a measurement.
{"formula": "LiAcBiH", "space_group": "P3m1", "property": "effective masses", "method": {"name": "r²SCAN without spin–orbit coupling or phonons, as the bare bands' conductivity masses, averaged over each edge's carriers at 300 K", "program": "The DFT code and BoltzTraP2 26.3.1", "known_error": "Without spin–orbit coupling, masses in compounds of Tl, Pb, Bi, Po or At can be far off, and in our tests on two lead chalcogenides were about four times the measured ones or more."}, "notes": ["A carrier's mass is the harmonic mean over directions.", "The distance to the next band is the least at one k-point, among the states within 0.1 eV of the edge.", "Spin–orbit coupling on its heavy atoms can change the masses markedly.", "Coordinates of k are in the reciprocal axes of the conventional cell.", "The remaining notes are on the crystal's structure and ground state.", "Without spin–orbit coupling, the gap in r²SCAN of a compound of Pb, Bi or Po can be far wider than the real one, as it is in PbTe and Bi₂Te₃.", "With spin–orbit coupling a gap in r²SCAN is usually too narrow, so it needn't be nearer the real one than the gap without."], "caution": "Some of these results are doubtful; see the notes after them.", "values": {"electron_mass_mₑ": 0.33, "electron_masses_by_direction_mₑ": {"in the ab plane": 0.27, "along c": 0.56}, "electron_density_of_states_mass_mₑ": 0.34, "effective_density_of_conduction_states_at_300_K_per_cm3": 4.9e+18, "conduction_bottom_at": "Γ", "distance_to_the_next_conduction_band_eV": 1.7, "hole_mass_mₑ": 1.3, "hole_masses_by_direction_mₑ": {"in the ab plane": 0.99, "along c": 3.1}, "hole_density_of_states_mass_mₑ": 1.4, "effective_density_of_valence_states_at_300_K_per_cm3": 4e+19, "valence_top_at": "Γ", "distance_to_the_next_valence_band_eV": 0.0}, "structure": {"cell": {"a": 4.652, "c": 4.719}, "sites": [["Li", "1a", 0, 0, 0], ["Ac", "1b", "1/3", "2/3", 0.4505], ["Bi", "1c", "2/3", "1/3", 0.9377], ["H", "1a", 0, 0, 0.4142]], "relaxed_in": "r²SCAN", "starting_structure": "a calculated one from the Alexandria database"}, "ground_state": {"method": "r²SCAN", "program": "dft", "energy_above_hull_meV_per_atom": 0, "magnetic_order": "none"}, "notes_on_the_results": {"notes": ["With spin–orbit coupling the valence top is at a point near k = (0, 0, 0.48), so the holes' masses may differ from these."]}, "run_times": {"this_property": ["r²SCAN single point with band energies, 5 runs (4 atoms, 5×5×5 k-mesh): from 9 s (bands at 200 k-points) to 18 s (bands at 207 k-points) on 4 vCPUs, summing to 68 s.", "BoltzTraP2, band interpolation and Boltzmann transport (4 atoms, 4 bands, 455 irreducible k-points): 9 s on 4 vCPUs (Intel Xeon).", "Together these used 5.1 vCPU-minutes."]}}